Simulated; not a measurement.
{"formula": "Ba5HfN4F2", "space_group": "Amm2", "property": "dielectric response", "method": {"name": "r²SCAN perturbation theory, at 0 K", "program": "dft", "known_error": "In our tests against measurements, in r²SCAN, electronic permittivities over 5, in transition metals' compounds, were typically 16% too high (12 crystals), and static ones under 20 in those compounds were 13% off (10, mostly measured at room temperature)."}, "notes": ["In our tests on crystals that have gaps under 1.5 eV and no Pb or Bi, the electronic permittivity was up to 40% off.", "The indices and the reflectance, at normal incidence, hold well below the gap and above the vibrations, and the polarisability is by Clausius and Mossotti's relation. A single permittivity is a mean over directions, and the single index and the reflectance follow from the mean electronic permittivity. The principal indices are listed lowest first, and the birefringence is their spread.", "Tensors have x along a and y in the plane of a and b, and a Born tensor is that of the atom at its site's listed position, with a row for each direction of the field. An element's sites are numbered in the structure's order.", "The listed frequencies are harmonic, at Γ and transverse, with each degenerate set given once. Stability away from Γ wasn't calculated.", "The static permittivity is for a cell that keeps its shape, so it leaves out any part from a piezoelectric strain.", "The values leave out spin–orbit coupling.", "The remaining notes are on the crystal's structure and ground state.", "The gap in r²SCAN is typically 20 to 30% too narrow, by our tests."], "caution": "Some of these results are doubtful; see the notes after them.", "structure": {"cell": {"a": 7.793, "b": 10.548, "c": 6.421}, "sites": [["Ba", "2a", 0, 0, 0], ["Ba", "8f", 0.2791, 0.1803, 0.4905], ["Hf", "2b", 0.5, 0, 0.0134], ["N", "4c", 0.2825, 0, 0.2024], ["N", "4e", 0.5, 0.1596, 0.8236], ["F", "4d", 0, 0.2124, 0.7636]], "relaxed_in": "r²SCAN", "starting_structure": "a calculated one from the Alexandria database"}, "values": {"static_permittivity": 15.2, "electronic_permittivity": 5.4, "ionic_permittivity": 9.78, "refractive_index": 2.32, "principal_refractive_indices": [2.281, 2.31, 2.378], "birefringence": 0.097, "reflectance_below_the_gap": 0.159, "electronic_polarisability_Å3_per_formula_unit": 37.5, "static_permittivity_tensor": [[14.5, 0, 0], [0, 16.5, 0], [0, 0, 14.6]], "electronic_permittivity_tensor": [[5.34, 0, 0], [0, 5.66, 0], [0, 0, 5.2]], "born_charges_e": [{"site": "Ba1", "mean": 2.76, "tensor": [[4.43, 0, 0], [0, 2.11, 0], [0, 0, 1.74]]}, {"site": "Ba2", "mean": 2.54, "tensor": [[2.24, 0.22, 0.04], [0.37, 2.55, 0.23], [0.18, 0.37, 2.83]]}, {"site": "Hf", "mean": 2.65, "tensor": [[2.26, 0, 0], [0, 3.31, 0], [0, 0, 2.39]]}, {"site": "N1", "mean": -3.2, "tensor": [[-3.74, 0, -0.17], [0, -2.91, 0], [0.5, 0, -2.96]]}, {"site": "N2", "mean": -3.09, "tensor": [[-2.12, 0, 0], [0, -3.87, 0.52], [0, 0.73, -3.28]]}, {"site": "F", "mean": -1.49, "tensor": [[-1.97, 0, 0], [0, -1.03, 0.23], [0, 0.05, -1.47]]}], "infrared_active_frequencies_cm-1": [55, 76, 85, 98, 102, 107, 115, 135, 137, 138, 139, 144, 150, 163, 172, 199, 199, 281, 287, 334, 342, 372, 405, 490, 500, 503, 654], "permittivity_that_each_adds": [0.01, 0.08, 0.24, 0.07, 0.01, 0.02, 0.19, 1.33, 0.13, 1.21, 0.05, 1.06, 0.29, 0.45, 0.2, 0.13, 0.61, 0.9, 0.87, 0.16, 0.26, 0.0, 0.49, 0.38, 0.41, 0.24, 0.0], "other_optical_frequencies_cm-1": [61, 74, 116, 198, 209, 297], "highest_polar_longitudinal_frequency_cm-1": 655}, "ground_state": {"method": "r²SCAN", "program": "dft", "energy_above_hull_meV_per_atom": 36, "magnetic_order": "none"}, "notes_on_the_results": {"notes": ["The k-mesh may be coarse for the vibrations. It wasn't refined further, since a small error in their forces would change the static permittivity by under 4%.", "The least direct gap is only 1.23 eV in r²SCAN, whose gaps are usually too narrow, so the electronic permittivity and the figures that grow with it may be too large. In our tests r²SCAN's ε∞ was 7% above measurement in GaAs, but 29% in Cu₂O, whose band edge has d states.", "Of the 9.78 that the ions add to the mean permittivity, 1.33 comes from the vibration at 135 cm⁻¹ (kinetic energy 49% Ba and 42% Hf), 1.21 from that at 138 cm⁻¹ (49% Ba, 40% Hf and 11% N) and 1.06 from that at 144 cm⁻¹ (57% Hf and 36% Ba). The lowest vibration that adds 0.1 or more is at 85 cm⁻¹ (78% Ba and 12% Hf), and adds 0.24. The polar vibrations' mean frequency, weighted by what each adds and taken over inverse squares, is 168 cm⁻¹. That leaves out those under 85 cm⁻¹, which together add only 0.09.", "The lowest optical vibration's kinetic energy is 93% Ba, and the highest one's 100% N."]}, "run_times": {"this_property": ["r²SCAN DFPT Γ-point phonons, permittivity and Born charges with their ground state (12 atoms, 96 k-points, further k-points of its own for the field's response): 49 s on 16 vCPUs (AMD EPYC)."]}}